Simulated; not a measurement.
{"step": "H in the O vacancy + H on a nearby anion → the vacancy + H₂, in a cell of charge +2", "site": "a vacancy of O", "place": "1.9 Å into the amorphous HfO₂ from interface 1, amorphous HfO₂ under amorphous Al₂O₃", "stack": "amorphous HfO₂ on amorphous Al₂O₃", "series": ["the reactions of one O vacancy (at O48, a vacancy of O) in a stack of amorphous HfO₂ on amorphous Al₂O₃, by the reagent", "the step H in the O vacancy + H on a nearby anion → the vacancy + H₂, in a cell of charge +2, at the O vacancy of amorphous HfO₂ in a stack of amorphous HfO₂ on amorphous Al₂O₃, by its depth at interface 1, amorphous HfO₂ under amorphous Al₂O₃"], "model": "The clean cell has 250 atoms and is 11.0 × 11.0 Å in the plane. It repeats 12 Å of amorphous HfO₂ and 11 Å of amorphous Al₂O₃, with no vacuum. The periodic stack has 12 Å of amorphous HfO₂ and 11 Å of amorphous Al₂O₃, with two abrupt interfaces and no hydrogen. Both glasses were melted and quenched together, with walls to keep their cations from mixing, on the learned potential NEP89, and then annealed on the learned potential PET-MAD, while a restraint kept the layers from polarising along the normal. This one was chosen from 8 that r²SCAN relaxed, by their energies, gaps, built-in fields and odd coordinations. r²SCAN aged it by keeping whichever of 210 local disturbances lowered it, and relaxed its atoms and its period at a fixed area. It is one model of many possible local structures.", "method": "Plane-wave PAW DFT in our DFT code, with waves that fade out about a cutoff of 510 eV and end at 561, the one k-point (¼, ¼, ¼) and 0.01 eV of Gaussian smearing. A model of springs sketched routes for this step, with its possible partners and the sides from which they meet. A learned potential followed those, and proposed 4 routes. The meta-GGA r²SCAN took a single point at each one's top, and relaxed the ends of each, with all atoms free in a fixed lattice. It ran a climbing-image nudged elastic band of five inner images on 3 of them, and the one with about the lowest top is given, with a preference for the named bonds and for low ends. The screened hybrid HSE06 then relaxed that route's ends and band again. The values in the double range-separated hybrid HISS are single points on HSE06's structures. A charge's periodic images are removed by this study's own solution of Komsa and Pasquarello's model for layered dielectrics. A band edge is the bulk's in the same functional, lined up by the potential in its layer. Every functional's start, top and end were solved with a search for lower electronic states. This is one step at one site of one model, and another mechanism can be lower. The energies have no vibrations, tunnelling or temperature.", "known_errors": "Against 10 measured activation energies of H₂'s reaction with dangling bonds and of the H's loss, with zero-point terms, HSE06 was 0.35 eV off on average (16% of their size). That missed our marks, but beat predicting no change between like cases. The others' mean misses were: HISS 0.36 eV (17%), r²SCAN 0.39 eV (18%). At the Si and Ge of a channel, its barriers counted from H₂ in the gas were on average 0.33 eV too low (21%), and its energies to free an H atom 0.48 eV too high (18%). Some of the measured barriers count from H₂ dissolved in the oxide, which could move that first error by 0.1 eV (6%) either way. Those are all in Si, SiGe, SiC or SiO₂, and no other material's, passivant's or step's energy was checked. In 162 cases drawn at random, a wider search from another seed found a top over 0.1 eV lower in r²SCAN for 11, by up to 1.05 eV (65% of its barrier). In 124 cases, VASP's r²SCAN barrier on the same structures differed by 0.01 eV on average (0.9%).", "notes": ["In HSE06 O210 has left its own site at the end, and lies 0.1 Å from the vacancy's. So the vacancy has moved, and the energies that use the end include that move.", "In r²SCAN another route's start, with the reactants placed otherwise, lies 0.25 eV under this one's, so the barrier from there is that much higher.", "The two paths differ in whether Hf12–H251 changes, so some of the functionals' spread may come from that."], "conventions": "The reaction energy is the end's less the start's. Each is this route's own local minimum, with the reactants or the products side by side, and their lowest form can lie well under it. Atoms keep their numbers in the clean stack, but for added ones and the site's own H, which follow those, and z runs across the layers. Each near atom is given in one periodic image, so a bond may cross the cell's edge. An IAO charge is an atom's charge in our DFT code's intrinsic atomic orbitals. This thin cell's gap is wider than the bulk's, so it can hold a carrier on atoms that it would leave in a thick layer.", "bonds_in_HSE06": {"broken": ["Hf2–H251", "Hf12–H251", "Hf15–O50", "Hf17–O210", "Hf24–H251", "Hf40–O50", "Al131–O244", "O247–H252"], "formed": ["Hf8–O90", "Hf9–H251", "Hf12–O50", "Hf24–O210", "Hf40–O111", "H251–H252"]}, "barrier_eV": {"HSE06": 0.73, "HISS": 0.84, "r²SCAN": 0.6}, "reverse_barrier_eV": {"HSE06": 2.5, "HISS": 2.75, "r²SCAN": 2.42}, "reaction_energy_eV": {"HSE06": -1.78, "HISS": -1.91, "r²SCAN": -1.81}, "agreement_of_the_functionals": {"spread_of_the_barrier": "0.24 eV, or 33% of HSE06's barrier", "all_give_the_reaction_energy_one_sign": true}, "paths": {"HSE06": {"distance_along_it_angstrom": [0.0, 1.29, 2.66, 4.06, 5.42, 6.7, 8.15], "uncorrected_energy_eV": [0.0, 0.74, 0.12, -0.46, -0.86, -1.39, -1.67], "lengths_angstrom": {"Hf2–H251": [2.07, 2.17, 2.42, 2.48, 2.46, 2.99, 3.91], "Hf8–O90": [3.09, 3.11, 3.07, 2.87, 2.38, 2.26, 2.28], "Hf9–H251": [3.59, 3.68, 3.38, 3.48, 3.45, 3.19, 2.46], "Hf12–O50": [3.41, 3.47, 3.47, 3.34, 2.5, 2.18, 2.16], "Hf12–H251": [2.46, 3.07, 3.04, 3.33, 3.4, 3.57, 3.94], "Hf15–O50": [2.14, 2.13, 2.11, 2.26, 3.18, 3.7, 3.78], "Hf17–O210": [2.21, 2.36, 2.83, 3.78, 4.2, 4.53, 4.63], "Hf24–O210": [3.68, 3.63, 3.29, 2.3, 2.09, 2.09, 2.13], "Hf24–H251": [2.27, 2.47, 3.11, 3.4, 3.41, 3.8, 3.99], "Hf40–O50": [2.5, 2.58, 2.67, 2.97, 3.45, 4.05, 4.19], "Hf40–O111": [3.17, 3.16, 3.15, 3.01, 2.72, 2.28, 2.22], "Al131–O244": [2.23, 2.73, 2.75, 2.71, 2.66, 2.65, 2.65], "O247–H252": [0.98, 1.3, 2.23, 2.57, 2.78, 3.23, 3.87], "H251–H252": [2.38, 0.98, 0.76, 0.75, 0.75, 0.74, 0.75]}}, "r²SCAN": {"distance_along_it_angstrom": [0.0, 1.27, 2.69, 4.07, 5.59, 6.73, 8.25], "uncorrected_energy_eV": [0.0, 0.62, 0.0, -0.51, -0.98, -1.41, -1.71], "lengths_angstrom": {"Hf2–H251": [2.07, 2.16, 2.42, 2.51, 2.47, 2.93, 3.9], "Hf8–O90": [3.09, 3.11, 3.07, 2.89, 2.33, 2.27, 2.28], "Hf9–H251": [3.59, 3.68, 3.36, 3.42, 3.45, 3.16, 2.45], "Hf12–O50": [3.41, 3.47, 3.48, 3.36, 2.44, 2.18, 2.16], "Hf12–H251": [2.5, 3.07, 3.0, 3.28, 3.39, 3.57, 3.96], "Hf15–O50": [2.14, 2.14, 2.12, 2.25, 3.23, 3.72, 3.8], "Hf17–O210": [2.21, 2.34, 2.73, 3.72, 4.21, 4.53, 4.64], "Hf24–O210": [3.67, 3.64, 3.37, 2.35, 2.08, 2.09, 2.13], "Hf24–H251": [2.26, 2.47, 3.13, 3.41, 3.48, 3.7, 3.98], "Hf40–O50": [2.5, 2.56, 2.62, 2.9, 3.48, 4.02, 4.15], "Hf40–O111": [3.14, 3.14, 3.15, 3.02, 2.67, 2.35, 2.28], "Al131–O244": [2.21, 2.72, 2.74, 2.71, 2.66, 2.64, 2.64], "O247–H252": [0.98, 1.29, 2.28, 2.61, 2.8, 3.21, 3.87], "H251–H252": [2.36, 0.99, 0.75, 0.75, 0.75, 0.74, 0.75]}}}, "hydrogen's_vibrations_in_r²SCAN": {"moving_atoms_with_all_others_held": ["H251", "H252"], "harmonic_modes_per_cm": {"start": [706, 861, 930, 1012, 1318, 3354], "top": ["842i", 493, 980, 1323, 1664, 1699], "end": [375, 468, 493, 576, 833, 4205]}, "zero_point_energy_to_add_eV": {"barrier": {"H": -0.125, "D": -0.089}, "reverse_barrier": {"H": -0.049, "D": -0.035}, "reaction_energy": {"H": -0.076, "D": -0.054}}}, "rates": {"about": "Estimates as (kT/h) exp(−barrier/kT), with any zero-point term above, and with no entropy or tunnelling. They are for atoms that already lie as at that end, so the supply of a reactant isn't in them. A barrier under 0.15 eV has none, nor has a path with no top between its ends, or an end that is held or that lies over a dip. The isotope ratio is from the harmonic partition functions of the modes above. An error of 0.1 eV is a factor of 18 at 125 °C, and of 6 at 400 °C.", "forward at 125 °C": {"log10_per_second": {"HSE06": 5.3, "HISS": 3.9, "r²SCAN": 6.9}, "spread_in_decades": 3.0, "rate_over_that_with_D_for_every_moving_H": 3.1}, "forward at 400 °C": {"log10_per_second": {"HSE06": 8.6, "HISS": 7.8, "r²SCAN": 9.6}, "spread_in_decades": 1.8, "rate_over_that_with_D_for_every_moving_H": 2.1}, "reverse at 125 °C": {"log10_per_second": {"HSE06": -18.1, "HISS": -21.3, "r²SCAN": -17.1}, "spread_in_decades": 4.2, "rate_over_that_with_D_for_every_moving_H": 2.4}, "reverse at 400 °C": {"log10_per_second": {"HSE06": -5.2, "HISS": -7.1, "r²SCAN": -4.6}, "spread_in_decades": 2.5, "rate_over_that_with_D_for_every_moving_H": 2.1}}, "electrons_in_HSE06": {"gap of amorphous HfO₂, eV": 5.55, "start": {"iao_charges": {"H251": -0.36, "H252": 0.4, "Hf2": 1.5, "Hf24": 1.57, "Hf12": 1.51, "O247": -0.75}, "localised orbitals over the valence edge of amorphous HfO₂": [{"eV": 5.04, "spin": "both", "filling": 0.0, "largest_shares": {"Hf2": 0.22, "H251": 0.1, "Hf24": 0.08, "Hf15": 0.07}}]}, "top": {"iao_charges": {"H251": -0.21, "H252": 0.23, "Hf2": 1.49, "Hf24": 1.57, "Hf12": 1.53, "O247": -0.82}, "localised orbitals over the valence edge of amorphous HfO₂": [{"eV": 4.98, "spin": "both", "filling": 0.0, "largest_shares": {"Hf2": 0.24, "Hf17": 0.08, "Hf15": 0.06, "Hf24": 0.06}}]}, "end": {"iao_charges": {"H251": 0.0, "H252": 0.05, "Hf2": 1.6, "Hf24": 1.61, "Hf12": 1.59, "O247": -0.84}}}, "ends_in_HSE06": {"start": [{"atom": "H251", "bonds_angstrom": {"Hf2": 2.072, "Hf24": 2.275, "Hf12": 2.459}, "bond_angles_degrees": [90.8, 100.0, 131.4]}, {"atom": "H252", "bonds_angstrom": {"O247": 0.979}}, {"atom": "Hf2", "bonds_angstrom": {"O210": 1.992, "O221": 1.993, "O226": 2.002, "H251": 2.072, "O50": 2.167, "O247": 2.385}}, {"atom": "Hf24", "bonds_angstrom": {"O94": 1.993, "O64": 2.012, "O242": 2.014, "O106": 2.064, "O238": 2.116, "H251": 2.275}}, {"atom": "Hf12", "bonds_angstrom": {"O53": 1.971, "O104": 2.056, "O64": 2.121, "O210": 2.14, "O93": 2.18, "O54": 2.284, "H251": 2.459}}, {"atom": "O247", "bonds_angstrom": {"H252": 0.979, "Al131": 1.969, "Al134": 2.0, "Hf2": 2.385}, "bond_angles_degrees": [94.5, 97.1, 97.3, 107.6, 119.4, 129.3]}], "end": [{"atom": "H251", "bonds_angstrom": {"H252": 0.754, "Hf9": 2.458}, "bond_angles_degrees": [84.5]}, {"atom": "H252", "bonds_angstrom": {"H251": 0.754}}, {"atom": "Hf2", "bonds_angstrom": {"O226": 1.997, "O210": 2.011, "O247": 2.013, "O50": 2.056, "O221": 2.108}}, {"atom": "Hf24", "bonds_angstrom": {"O242": 2.026, "O94": 2.032, "O64": 2.069, "O106": 2.094, "O210": 2.134, "O238": 2.155}}, {"atom": "Hf12", "bonds_angstrom": {"O53": 2.056, "O104": 2.076, "O64": 2.148, "O50": 2.157, "O210": 2.18, "O93": 2.242, "O54": 2.405}}, {"atom": "O247", "bonds_angstrom": {"Al131": 1.796, "Al134": 1.821, "Hf2": 2.013}, "bond_angles_degrees": [110.0, 114.1, 135.7]}]}, "near_atoms_in_HSE06_angstrom": {"start": {"H252": [0.48, -0.84, 0.2], "H251": [-0.56, 1.08, -0.76], "O247": [-0.09, -0.9, 0.99], "Hf2": [-2.1, -0.1, -0.03], "O238": [1.97, 0.6, 0.65], "Al134": [1.19, 0.06, 2.19], "Hf24": [0.95, 2.42, 0.3], "Al131": [0.12, -2.83, 1.3], "O242": [0.49, 1.81, 2.17], "O118": [1.96, -1.72, -1.26], "O106": [1.92, 1.95, -1.46], "O210": [-2.67, 1.78, 0.31], "O226": [-2.32, -1.32, -1.6], "Hf29": [3.08, 0.09, -0.99], "O82": [-0.79, -3.33, -0.07], "O88": [1.87, -2.86, 1.23], "O64": [-0.55, 3.56, -0.4], "O221": [-3.12, -1.31, 1.18], "O191": [0.4, 0.04, 3.88], "Hf12": [-2.17, 2.78, -1.52], "O228": [0.22, -2.58, 3.05], "O213": [-0.14, -2.24, -3.3], "Hf8": [-1.52, -3.24, -2.2], "O50": [-4.12, 0.08, -0.78], "O104": [-2.68, 1.43, -2.98], "O54": [-0.54, 2.88, -3.11], "O237": [3.21, -0.32, -2.96], "Hf9": [1.52, 2.6, -3.26], "O94": [1.82, 4.09, 0.94], "Hf15": [-4.3, -2.04, -0.55], "Hf40": [-3.83, -0.31, -3.24], "O56": [-0.63, 0.34, -4.97], "Hf17": [-4.87, 1.73, 0.55], "O52": [2.19, 1.36, -4.59], "O90": [-2.59, -1.36, -4.41], "O194": [1.34, -1.17, -5.03], "O93": [-4.29, 3.11, -1.1], "O244": [0.04, -4.99, 1.84], "O53": [-2.58, 4.59, -2.17], "O117": [-2.68, 5.23, 0.37], "O111": [-3.17, 1.3, -5.88]}, "top, those over 0.1 Å from the start": {"H252": [0.0, 0.0, 0.0], "H251": [-0.24, 0.63, -0.71], "O247": [-0.18, -0.72, 1.07], "O238": [2.04, 0.66, 0.69], "Hf24": [1.02, 2.47, 0.34], "Al131": [0.14, -2.52, 1.19], "O210": [-2.54, 1.76, 0.23], "O244": [0.08, -5.16, 1.87]}, "end, those over 0.1 Å from the start": {"H252": [0.36, 0.53, -2.38], "H251": [0.57, 0.32, -3.08], "O247": [-0.14, -0.74, 1.24], "Hf2": [-1.69, -0.19, 0.07], "O238": [2.04, 0.7, 0.68], "Al131": [0.14, -2.51, 1.3], "O106": [2.12, 2.09, -1.38], "O210": [-0.58, 1.28, -0.73], "O226": [-2.36, -1.19, -1.53], "O82": [-0.87, -3.13, 0.07], "O64": [-0.56, 3.78, -0.42], "O221": [-3.3, -1.16, 1.02], "Hf12": [-2.11, 2.68, -1.42], "O213": [-0.05, -2.23, -3.38], "Hf8": [-1.68, -3.06, -2.58], "O50": [-2.97, 1.42, 0.1], "O54": [-0.52, 2.85, -3.22], "O237": [3.18, -0.21, -2.96], "Hf15": [-4.11, -2.11, -0.65], "Hf40": [-3.73, -0.15, -3.71], "Hf17": [-4.94, 1.83, 0.74], "O90": [-2.47, -1.69, -4.23], "O244": [0.01, -5.11, 1.8], "O117": [-2.75, 5.33, 0.4], "O111": [-3.22, 0.94, -5.58]}}, "other_routes_in_r²SCAN": ["Its top lies 0.05 eV over the given one's.", "Its top lies 0.10 eV over the given one's."], "run_times": ["r²SCAN relaxation in our DFT code (250 atoms): 68 s on 16 vCPUs (AMD EPYC).", "r²SCAN single point with a search for lower states in our DFT code, 4 runs (250 to 251 atoms): 233 to 465 s each on 16 vCPUs (AMD EPYC, Intel Xeon).", "sketches of the reaction's routes from a model of springs: 7 s on 2 vCPUs (AMD EPYC).", "searches for saddles and their ends with a learned potential, and not DFT (251 atoms): 103 s on one shared H100.", "r²SCAN single point in our DFT code, 4 runs (251 atoms): 62 to 489 s each on 16 vCPUs (AMD EPYC, AMD EPYC 9755, Intel Xeon).", "r²SCAN relaxation of a reaction's end in our DFT code, 8 runs (251 atoms): 144 to 505 s each on 16 vCPUs (AMD EPYC, Intel Xeon).", "r²SCAN elastic band in our DFT code, 3 runs (251 atoms): 1,680 to 1,998 s each on 16 vCPUs (AMD EPYC, Intel Xeon).", "HSE06 relaxation in our DFT code (250 atoms): 497 s on 16 vCPUs (AMD EPYC).", "HSE06 single point with a search for lower states in our DFT code (250 atoms): 50 s on one H200.", "HSE06 relaxation of a reaction's end in our DFT code, 2 runs (251 atoms): 19 to 36 s each on one H100.", "HSE06 elastic band in our DFT code (251 atoms): 137 s on one H100.", "HSE06 single point with a search for lower states in our DFT code, 3 runs (251 atoms): 48 to 56 s each on one H100.", "HISS single point with a search for lower states in our DFT code, 3 runs (251 atoms): 65 to 70 s each on one H100.", "HISS single point with a search for lower states in our DFT code (250 atoms): 88 s on one H200.", "r²SCAN displacements of hydrogen in our DFT code, 3 runs (251 atoms): 383 to 632 s each on 16 vCPUs (AMD EPYC, Intel Xeon)."]}